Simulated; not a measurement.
{"formula": "La8As4PS3", "space_group": "R-3m", "property": "relaxed structure and formation energy", "method": {"name": "r²SCAN+rVV10", "program": "dft"}, "notes": ["A learned potential took the relaxation's first steps, and DFT finished it. No distortion of lower symmetry was looked for, except any that an order of spins or orbitals brings, so the crystal may be unstable against one.", "The hull is built from a list of measured and predicted phases of these elements, in the same method. Most of those were relaxed by a learned potential and then loosely by DFT, which in a few left the potential's cell as it was.", "The states at the Fermi level are averaged over about 0.1 eV.", "A label such as La1 counts that element's sites, in the structure's order.", "Our list of phases has no other structure of this formula, so none was compared."], "values": {"formation_energy_eV_per_atom": -2.103, "energy_above_hull_meV_per_atom": 5, "cohesive_energy_eV_per_atom": 5.78, "band_gap_eV": 0.0, "states_at_fermi_level_per_eV_per_atom": 0.34, "unenhanced_sommerfeld_coefficient_mJ_per_K2_per_mol_of_atoms": 0.81, "density_g_per_cm3": 5.78, "volume_Å3_per_atom": 27.61, "magnetic_order": "none", "dimensions_of_bonding": 3, "is_polar": false, "nearest_neighbours_Å": {"La–P": 3.0, "La–As": 3.02, "La–S": 3.02}, "neighbours": {"La1": "3 S at 3.02 Å and 3 As at 3.02 Å [LaS₃As₃ octahedron]", "La2": "1 P at 3.00 Å, 2 S at 3.02 Å and 3 As (2 at 3.03 and 1 at 3.05 Å) [LaPS₂As₃ octahedron]", "As1": "6 La at 3.05 Å", "As2": "6 La (2 at 3.02 and 4 at 3.03 Å)", "P": "6 La at 3.00 Å", "S": "6 La at 3.02 Å"}, "lowest_mixture_of_other_formulas": [{"formula": "La3As2S", "space_group": "Immm", "share_of_atoms": 0.75, "formation_energy_eV_per_atom": -2.078, "structure_is_from": "Alexandria"}, {"formula": "La2PS", "space_group": "R-3m", "share_of_atoms": 0.25, "formation_energy_eV_per_atom": -2.199, "structure_is_by_analogy": true}], "energy_above_that_mixture_meV_per_atom": 5}, "structure": {"cell": {"a": 8.562, "c": 20.878}, "sites": [["La", "6c", 0, 0, 0.2499], ["La", "18h", 0.1655, 0.8345, 0.5824], ["As", "3a", 0, 0, 0], ["As", "9e", 0.5, 0, 0], ["P", "3b", 0, 0, 0.5], ["S", "9d", 0.5, 0, 0.5]], "relaxed_in": "r²SCAN+rVV10", "before_relaxation": {"source": "a calculated one from the Alexandria database", "space_group": "R-3m", "cell": {"a": 8.584, "c": 20.939}, "sites": [["La", "6c", 0, 0, 0.2497], ["La", "18h", 0.1654, 0.8346, 0.5821], ["As", "3a", 0, 0, 0], ["As", "9e", 0.5, 0, 0], ["P", "3b", 0, 0, 0.5], ["S", "9d", 0.5, 0, 0.5]]}}, "notes_on_the_results": {"notes": ["Through its 3 As and 3 S, La1 shares edges with 12 La, and corners with 6 La (La–S/As–La 180°). Through its 3 As, 1 P and 2 S, La2 shares edges with 12 La, and corners with 6 La (La–P/S/As–La 180°).", "The formation energy is relative to double hcp La, grey As, black P (measured enthalpies usually start from red P or else from white P, which lies higher) and orthorhombic S₈.", "No lower state came from starting with parallel spins."], "on_the_method": {"known_error": "On compounds with a large volume per atom in our tests, it missed measured formation enthalpies by 0.06 eV per atom and volumes by 1.7% on average. Its competing phases and elements may have used any of our builds. Put on one zero, their energies agreed within 0.13 meV per atom in nine of ten, but about one magnetic run in fifty ended in another state."}}, "run_times": {"relaxation_and_ground_state": ["The learned potential PET-MAD, first guess at the structure, which DFT may not use (16 atoms): 10 s on 4 vCPUs (AMD EPYC).", "r²SCAN+rVV10 single point, 2 runs (16 atoms): 13 s (4×4×4 k-mesh, light settings) and 23 s (3×3×3 k-mesh, spin-polarised) on 4 vCPUs (AMD EPYC).", "r²SCAN+rVV10 single point, 3 runs (16 atoms): from 9 s (4×4×4 k-mesh, spin-polarised, light settings) to 19 s (8×8×8 k-mesh) on 16 vCPUs (AMD EPYC), summing to 38 s.", "r²SCAN+rVV10 relaxation (16 atoms, 108 k-points, 4 steps): 13 s on 16 vCPUs (AMD EPYC).", "r²SCAN+rVV10 single point with band energies (16 atoms, 5×5×5 k-mesh, bands at 65 k-points): 21 s on 16 vCPUs (AMD EPYC).", "Together these used 22 vCPU-minutes."]}}